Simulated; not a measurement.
{"material": "amorphous SiO₂/largely crystalline HfO₂ with an oxide layer of 75% Ca and 25% Mg", "family": "dipole layers between amorphous silica and largely crystalline hafnia", "design": {"dopant": "Ca", "codopant": "Mg", "share": 25}, "added_cations_1e14_per_cm2": {"Ca": 5.44, "Mg": 1.81}, "method": "Learned potentials made this structure. NEP89 quenched the two films, and PET-MAD relaxed them, and then, with every mass set to 25 u, melted the middle of the stack at 5000 K, held it at 3200 K for 4.5 ps, cooled it to 1400 K in 9 ps and then to 100 K, and relaxed it. r²SCAN at 500 eV (PAW, Γ point, dipole correction) then relaxed it for up to 12 steps, towards 0.12 eV/Å. Atoms tagged 0 stayed where the potentials put them, and those tagged 2 moved as one body. The undoped stacks' and crystalline oxides' values were calculated beforehand in the DFT code, with the same PAW files. A threshold shift is the vacuum step of a blank, which is the same stack with a layer of HfO₂, less this stack's.", "check_against_measurements": "This method missed its check: for six elements, differences between mean shifts were 0.32 V off, where 0.25 was allowed and predicting no change gives 0.44. That supports a large change's direction, and not its size. The other quantities are unchecked. No measured shift was compared for Ca.", "limits": "There is no silicon channel, gate metal or fixed charge, and the layer was put at the interface by hand. The potentials have no explicit long-range electrostatics. PET-MAD's energies favour large dipoles more than r²SCAN's do, so it probably exaggerates differences between layers. The slab's free faces can set its gap. The melt's height is fixed by an assumed volume for each oxide, which the added thickness mostly repeats.", "note": "This is one small glass. Its step scatters from glass to glass by 0.6 to 1.2 V, depending on the layer, so only the mean of many is a prediction. A state's shares are as the DFT code divides it among the atoms, and another division would give other shares.", "zero_of_the_shifts": "The blank only adds HfO₂ to HfO₂, which should shift nothing, yet its vacuum step lies 0.26 ± 0.05 V from that of the stack with no layer, for an unknown cause. So the zero of these shifts is unsure by about that much, and those from the blank were mostly more negative than the measured ones.", "threshold_shift_of_all_cells_V": {"mean": -0.756, "standard_error": 0.079, "cells": 127, "mean_from_the_stack_with_no_layer": -0.495}, "r2SCAN": {"vacuum_step_hafnia_less_silica_eV": -0.832, "slab_gap_eV": 4.196, "highest_filled_state_shares": {"O": 0.94, "Si": 0.02, "Hf": 0.03, "Ca": 0.02, "Mg": 0.0}, "lowest_empty_state_shares": {"O": 0.41, "Si": 0.0, "Hf": 0.58, "Ca": 0.01, "Mg": 0.0}, "threshold_shift_V": -0.997, "largest_force_left_eV_per_angstrom": 0.072, "dopants": {"Ca": {"effective_coordination_number": 4.76, "oxygen_bond_angstrom": 2.325, "share_of_its_oxygens_on_Si": 0.52, "share_of_its_oxygens_on_Hf": 0.56}, "Mg": {"effective_coordination_number": 3.64, "oxygen_bond_angstrom": 1.942, "share_of_its_oxygens_on_Si": 0.62, "share_of_its_oxygens_on_Hf": 0.38}}, "Si_O_Si_bridges": 42, "oxygens_on_one_Si": 12, "O_O_bonds": 0}, "structure_from_the_learned_potentials": {"cell_angstrom": [10.5, 10.5, 28.0], "elements": "O O Si O O Si O O O O Si Si O Si O O Si Si Si O Si O O O Si Si O O O O Si Si O O O O Si O O O O O Si O Si Si O Si O O O O Si O O O O O O O O Si O Si Si Si O O Si O O O O O Hf O O O O O O Hf Hf Hf Hf O Hf Hf O O O O O O O Hf O Hf O O O O O O Hf O Hf Hf O O Hf O Hf O O O O O Hf Hf Hf O O Hf O O O Hf O O O Hf Hf O O Hf O O O O Hf Hf O O O Ca Ca Ca Ca O O O O Mg Ca Ca O Mg O O", "tags": "1001110011011110011100101001010001101000000101000011000101100111111101012112212121111221111122222121122112221122212211111111222211122122121122221111111111111111", "positions_angstrom": [[9.332, 3.209, 11.967], [4.109, 6.675, 7.171], [1.584, 4.051, 7.694], [9.254, 10.438, 11.774], [6.894, 4.066, 10.926], [8.675, 6.363, 12.885], [2.352, 7.379, 5.418], [8.678, 5.124, 7.311], [3.002, 1.597, 9.855], [8.912, 3.657, 9.391], [1.629, 8.667, 6.138], [0.77, 7.057, 11.664], [1.127, 0.602, 12.529], [1.617, 8.753, 9.355], [6.764, 10.324, 12.026], [1.655, 8.47, 7.764], [7.398, 9.168, 8.227], [5.222, 10.031, 11.674], [7.9, 0.135, 10.947], [0.567, 8.568, 12.31], [3.836, 0.393, 5.996], [2.869, 3.189, 7.226], [7.405, 7.096, 12.132], [0.127, 3.354, 7.53], [5.762, 7.02, 12.282], [7.943, 5.652, 5.947], [7.91, 9.407, 5.127], [0.62, 9.855, 10.049], [6.96, 10.434, 7.307], [1.346, 7.353, 10.149], [5.672, 6.67, 7.591], [6.789, 10.482, 5.686], [5.194, 10.15, 5.446], [3.06, 9.458, 9.543], [4.204, 0.362, 12.543], [5.534, 3.272, 6.352], [0.288, 10.045, 11.658], [0.074, 8.82, 5.65], [6.182, 8.06, 8.286], [6.534, 6.389, 6.259], [7.602, 4.289, 5.075], [2.514, 9.981, 5.744], [3.943, 3.288, 5.997], [5.169, 0.073, 10.069], [9.007, 8.393, 5.853], [1.964, 4.456, 15.929], [3.984, 0.674, 7.601], [2.973, 6.073, 6.165], [8.116, 2.613, 6.978], [3.692, 1.853, 5.242], [1.891, 4.105, 9.307], [9.824, 6.223, 11.685], [9.042, 3.619, 7.826], [3.614, 4.779, 5.342], [7.008, 1.477, 5.042], [5.213, 5.926, 11.161], [8.846, 6.849, 5.3], [5.052, 8.414, 11.867], [1.656, 6.27, 12.708], [8.65, 8.45, 7.451], [5.913, 5.393, 8.559], [3.842, 0.328, 9.185], [7.738, 1.647, 10.434], [8.309, 3.128, 10.786], [2.989, 3.261, 10.151], [5.686, 4.82, 10.078], [9.265, 7.251, 14.078], [4.506, 3.732, 9.88], [7.038, 2.917, 5.812], [7.871, 9.62, 9.678], [1.665, 5.462, 6.916], [2.598, 3.252, 11.703], [0.372, 6.022, 22.952], [9.086, 2.536, 19.272], [2.47, 4.159, 18.892], [8.012, 7.763, 20.943], [5.292, 0.768, 21.138], [3.874, 5.934, 19.256], [8.057, 2.511, 22.898], [3.881, 9.523, 19.328], [0.367, 2.522, 22.957], [5.047, 9.54, 17.681], [2.416, 7.8, 18.815], [10.381, 6.081, 17.546], [5.102, 6.151, 17.663], [0.365, 9.525, 22.958], [6.765, 4.263, 22.525], [7.769, 7.818, 18.825], [9.12, 9.442, 19.257], [8.922, 0.694, 17.387], [3.798, 7.841, 17.334], [8.985, 4.39, 17.195], [8.013, 4.26, 20.94], [8.057, 9.508, 22.903], [5.292, 4.268, 21.135], [1.514, 7.773, 22.529], [0.042, 0.77, 21.141], [2.487, 0.827, 18.791], [2.762, 7.779, 20.942], [3.823, 2.614, 19.156], [6.537, 9.524, 19.105], [8.012, 0.76, 20.945], [5.292, 7.771, 21.137], [1.019, 0.917, 17.246], [10.234, 2.441, 17.638], [0.04, 7.772, 21.142], [4.177, 2.518, 21.424], [6.763, 7.763, 22.528], [7.363, 9.917, 14.738], [6.628, 2.57, 18.858], [1.512, 0.773, 22.532], [8.062, 6.007, 22.898], [9.428, 2.517, 21.426], [6.396, 0.595, 17.095], [5.616, 2.516, 22.952], [2.808, 9.524, 22.902], [3.371, 4.658, 16.855], [0.075, 9.685, 15.492], [7.601, 4.345, 18.767], [10.409, 9.527, 17.443], [7.779, 1.001, 15.6], [1.982, 3.364, 14.772], [1.343, 5.968, 18.954], [7.586, 0.799, 18.908], [2.763, 4.271, 20.939], [2.813, 6.023, 22.893], [2.81, 2.526, 22.901], [9.43, 6.017, 21.426], [9.016, 7.686, 17.196], [1.022, 7.793, 17.273], [6.224, 4.605, 17.136], [9.426, 9.52, 21.429], [6.761, 0.763, 22.529], [6.554, 6.121, 19.124], [5.619, 6.016, 22.949], [4.18, 6.02, 21.42], [9.128, 6.037, 19.245], [0.042, 4.268, 21.141], [1.276, 2.508, 19.17], [1.385, 9.575, 18.96], [1.517, 4.27, 22.527], [4.175, 9.52, 21.428], [5.615, 9.516, 22.956], [2.763, 0.777, 20.946], [3.759, 0.564, 17.233], [6.1, 4.184, 13.356], [7.384, 7.832, 15.105], [0.949, 1.117, 14.844], [0.843, 7.764, 14.59], [6.815, 2.685, 15.032], [5.546, 6.425, 13.761], [1.038, 5.758, 15.647], [6.292, 7.804, 17.18], [2.761, 1.329, 11.935], [5.123, 2.56, 17.109], [0.771, 4.159, 12.723], [9.584, 2.289, 15.541], [8.425, 3.893, 15.29], [1.053, 3.988, 17.261], [8.17, 5.008, 13.676]]}, "structure_after_r2SCAN": {"cell_angstrom": [10.5, 10.5, 28.0], "elements": "O O Si O O Si O O O O Si Si O Si O O Si Si Si O Si O O O Si Si O O O O Si Si O O O O Si O O O O O Si O Si Si O Si O O O O Si O O O O O O O O Si O Si Si Si O O Si O O O O O Hf O O O O O O Hf Hf Hf Hf O Hf Hf O O O O O O O Hf O Hf O O O O O O Hf O Hf Hf O O Hf O Hf O O O O O Hf Hf Hf O O Hf O O O Hf O O O Hf Hf O O Hf O O O O Hf Hf O O O Ca Ca Ca Ca O O O O Mg Ca Ca O Mg O O", "tags": "1001110011011110011100101001010001101000000101000011000101100111111101012112212121111221111122222121122112221122212211111111222211122122121122221111111111111111", "positions_angstrom": [[9.207, 3.178, 11.979], [4.109, 6.675, 7.171], [1.584, 4.051, 7.694], [9.175, 10.486, 11.77], [6.808, 4.049, 10.854], [8.374, 6.511, 12.66], [2.352, 7.379, 5.418], [8.678, 5.124, 7.311], [2.871, 1.618, 9.833], [8.898, 3.633, 9.396], [1.629, 8.667, 6.138], [0.669, 7.124, 11.637], [1.026, 0.686, 12.439], [1.567, 8.793, 9.341], [6.674, 10.247, 11.941], [1.655, 8.47, 7.764], [7.398, 9.168, 8.227], [5.127, 10.068, 11.549], [7.829, 0.134, 10.919], [0.478, 8.641, 12.267], [3.836, 0.393, 5.996], [2.869, 3.189, 7.226], [7.199, 7.142, 11.687], [0.127, 3.354, 7.53], [5.59, 7.129, 11.986], [7.943, 5.652, 5.947], [7.91, 9.407, 5.127], [0.534, 9.898, 9.984], [6.96, 10.434, 7.307], [1.274, 7.404, 10.133], [5.672, 6.67, 7.591], [6.789, 10.482, 5.686], [5.194, 10.15, 5.446], [2.997, 9.515, 9.556], [4.132, 0.327, 12.502], [5.534, 3.272, 6.352], [0.207, 10.105, 11.586], [0.074, 8.82, 5.65], [6.182, 8.06, 8.286], [6.534, 6.389, 6.259], [7.602, 4.289, 5.075], [2.514, 9.981, 5.744], [3.943, 3.288, 5.997], [5.116, 0.221, 10.008], [9.007, 8.393, 5.853], [1.166, 4.656, 15.682], [3.984, 0.674, 7.601], [2.973, 6.073, 6.165], [8.116, 2.613, 6.978], [3.692, 1.853, 5.242], [1.856, 4.128, 9.316], [9.696, 6.333, 11.636], [9.042, 3.619, 7.826], [3.614, 4.779, 5.342], [7.008, 1.477, 5.042], [5.015, 5.845, 11.083], [8.846, 6.849, 5.3], [4.86, 8.461, 11.472], [1.548, 6.298, 12.646], [8.65, 8.45, 7.451], [5.913, 5.393, 8.559], [3.759, 0.384, 9.171], [7.652, 1.64, 10.399], [8.211, 3.117, 10.767], [2.962, 3.259, 10.13], [5.612, 4.772, 10.014], [8.758, 7.51, 13.842], [4.47, 3.663, 9.758], [7.038, 2.917, 5.812], [7.882, 9.612, 9.667], [1.665, 5.462, 6.916], [2.658, 3.311, 11.705], [-0.574, 6.261, 22.672], [8.173, 2.782, 19.004], [1.596, 4.384, 18.624], [7.066, 8.002, 20.663], [4.346, 1.007, 20.858], [2.973, 6.201, 18.973], [7.11, 2.75, 22.618], [2.99, 9.747, 19.031], [-0.58, 2.761, 22.677], [4.18, 9.773, 17.382], [1.558, 8.011, 18.529], [9.503, 6.3, 17.284], [4.256, 6.393, 17.392], [-0.581, 9.764, 22.678], [5.818, 4.502, 22.245], [6.878, 8.059, 18.546], [8.211, 9.67, 18.986], [8.082, 0.914, 17.154], [2.931, 8.079, 17.027], [8.176, 4.596, 16.918], [7.066, 4.5, 20.66], [7.11, 9.747, 22.624], [4.345, 4.507, 20.855], [0.568, 8.012, 22.249], [-0.904, 1.009, 20.861], [1.615, 1.05, 18.514], [1.816, 8.018, 20.662], [2.93, 2.839, 18.875], [5.633, 9.765, 18.818], [7.066, 0.999, 20.665], [4.345, 8.01, 20.857], [0.176, 1.137, 17.008], [9.396, 2.65, 17.414], [-0.907, 8.012, 20.862], [3.23, 2.757, 21.144], [5.816, 8.002, 22.248], [6.734, 10.135, 14.542], [5.734, 2.803, 18.568], [0.566, 1.012, 22.252], [7.115, 6.246, 22.618], [8.481, 2.756, 21.147], [5.531, 0.844, 16.792], [4.669, 2.755, 22.672], [1.862, 9.763, 22.623], [2.548, 4.929, 16.598], [-0.622, 9.89, 15.26], [6.725, 4.571, 18.474], [9.571, 9.758, 17.183], [6.983, 1.255, 15.367], [1.289, 3.536, 14.552], [0.444, 6.168, 18.675], [6.692, 1.033, 18.629], [1.817, 4.51, 20.659], [1.867, 6.262, 22.613], [1.864, 2.765, 22.621], [8.483, 6.256, 21.146], [8.175, 7.916, 16.932], [0.177, 7.992, 16.998], [5.359, 4.833, 16.876], [8.479, 9.759, 21.15], [5.815, 1.002, 22.25], [5.664, 6.355, 18.857], [4.673, 6.255, 22.669], [3.234, 6.258, 21.141], [8.224, 6.27, 18.957], [-0.905, 4.506, 20.861], [0.38, 2.737, 18.946], [0.507, 9.783, 18.689], [0.571, 4.509, 22.247], [3.229, 9.759, 21.148], [4.668, 9.755, 22.676], [1.816, 1.016, 20.666], [2.896, 0.798, 16.954], [5.57, 4.449, 13.126], [6.845, 8.05, 14.908], [0.133, 1.341, 14.557], [0.31, 8.002, 14.546], [6.15, 2.976, 14.704], [5.359, 6.723, 13.519], [0.184, 5.909, 15.392], [5.454, 8.04, 16.891], [2.71, 1.384, 12.012], [4.246, 2.795, 16.842], [0.63, 4.246, 12.442], [8.832, 2.442, 15.327], [7.875, 4.079, 14.954], [0.271, 4.12, 16.974], [7.782, 5.166, 13.373]]}, "run_times": ["melt and quench of 2 cells with the learned potential PET-MAD, 64 runs (160 atoms): 1,933 to 5,438 s each on 4 vCPUs (AMD EPYC, Intel Xeon).", "r²SCAN relaxation, 127 runs (160 atoms): 93 to 488 s each on 16 vCPUs (AMD EPYC, Intel Xeon).", "HSE06 single point, 4 runs (160 atoms): 426 to 916 s each on 16 vCPUs (AMD EPYC, Intel Xeon)."]}